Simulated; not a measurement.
{"formula": "Sr3Y2Ge3O12", "space_group": "Ia-3d", "property": "orbital make-up of the electronic states", "method": {"name": "r²SCAN, with Löwdin's projections of the states", "program": "our DFT code", "known_error": "In our tests on 61 crystals, our DFT code and VASP agreed within 0.05 eV on a centre and 1 point on a share nine times in ten, but another choice of orbitals often changes a share by 10 to 60% of itself, and typically moves a centre by 0.1 eV, or by 0.3 for an early metal's d and 0.7 for a metal's p."}, "notes": ["Our DFT code projects the states on free atoms' orbitals, made orthogonal by Löwdin's method, and our own script averages over energy, so counts and shares are approximate.", "A shell's centre is the mean energy of the middle 80% of its filled states, over all its element's atoms, and its marks are the means around their 10% and 90% points. Its count includes its share of the bonds, so a formally empty shell has one too.", "What a shell has below the lowest energy that is counted, as in the 2s bands of N, O and F, is left out, so its count can be short.", "Energies are from the valence-band top, and states are counted down to −12 eV, or −17 for Ge 4s. A shell may have gaps between its marks, so its centre is a mean and needn't be a level. Weight in a distant band can pull a mark far out, and the centre too.", "The shares of the highest filled and the lowest empty state are means over any states that are degenerate with them. Those within 0.3 eV can differ, since a flatter band nearby can outweigh that state.", "The empty d shell of Sr is projected on for the shares, and not for the counts.", "The d shells of Sr and Y are wide enough to take in part of the neighbours' states, so their weight in the filled states can be too high.", "The remaining notes are on the crystal's structure and ground state.", "The gap in r²SCAN is typically 20 to 30% too narrow, by our tests."], "caution": "Some of these results are doubtful; see the notes after them.", "values": {"filled_shells": {"Y 4d": {"electrons_per_atom": 1.2, "centre_eV": -2.15, "lower_mark_eV": -4.4, "upper_mark_eV": -0.7}, "Ge 4s": {"electrons_per_atom": 0.6, "centre_eV": -6.12, "lower_mark_eV": -7.3, "upper_mark_eV": -6.0}, "Ge 4p": {"electrons_per_atom": 1.0, "centre_eV": -3.26, "lower_mark_eV": -3.7, "upper_mark_eV": -2.4}, "O 2p": {"electrons_per_atom": 5.1, "centre_eV": -1.53, "lower_mark_eV": -4.0, "upper_mark_eV": -0.3}}, "shares_within_0.3_eV_of_the_valence_band_top_percent": {"O 2p": 96, "Sr 4d": 1, "Y 4d": 1, "the rest": 2}, "shares_within_0.3_eV_of_the_conduction_band_bottom_percent": {"Sr 4d": 21, "Ge 4s": 20, "Y 4d": 12, "O 2p": 6, "the rest": 41}, "shares_of_the_highest_filled_state_percent": {"O 2p": 97, "Sr 4d": 1, "the rest": 2}, "shares_of_the_lowest_empty_state_percent": {"Ge 4s": 20, "Sr 4d": 20, "Y 4d": 12, "O 2p": 4, "the rest": 44}}, "structure": {"cell": {"a": 13.113}, "sites": [["Sr", "24c", 0.125, 0, 0.25], ["Y", "16a", 0, 0, 0], ["Ge", "24d", 0.375, 0, 0.25], ["O", "96h", 0.0395, 0.0518, 0.659]], "relaxed_in": "r²SCAN", "starting_structure": "a calculated one from the Materials Project"}, "ground_state": {"method": "r²SCAN", "program": "our DFT code", "energy_above_hull_meV_per_atom": 0, "magnetic_order": "none"}, "notes_on_the_results": {"notes": ["The rest of the states lies in shells that aren't named, such as most elements' outer s, or in no orbital, as between the atoms. At the conduction-band bottom it is so large that the named shells are a poor description. Most metals' empty p shells aren't projected on, so their neighbours' counts and shares take in part of that weight."]}, "run_times": {"this_property": ["Our DFT code, r²SCAN single point with density of states, 2 runs (80 atoms, 3×3×3 k-mesh, 6×6×6 k-mesh for the density of states): 2.6 min each on 16 vCPUs (AMD EPYC).", "Of these, the runs added for the analysis of the shells (methods run: r²SCAN) used 42 vCPU-minutes.", "Of these, the runs added for the analysis of the band edges (methods run: r²SCAN) used 42 vCPU-minutes.", "A calculation may also rest on runs that weren't added for it."]}}